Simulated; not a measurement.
{"material": "LaAl₀.₅Sc₀.₅O₃/K₀.₅Ag₀.₅TaO₃ on SrTiO₃(001)", "family": "junctions of perovskite oxides", "design": {"substrate": "SrTiO3", "face": "001", "first": "LaAl0.5Sc0.5O3", "second": "K0.5Ag0.5TaO3"}, "junction": "LaAl₀.₅Sc₀.₅O₃/K₀.₅Ag₀.₅TaO₃ on SrTiO₃(001)", "structure": "perovskite", "substrate": "SrTiO₃", "face": "(001)", "method": {"program": "dft", "version": "0.2.0 for most permittivities and relaxations of superlattices", "settings": "PAW at 520 eV. Each layer is relaxed in r²SCAN as a strained bulk crystal. Its band edges are those of a dielectric-dependent hybrid, which is PBE0 with its share of exact exchange set once to the inverse of the layer's electronic permittivity in r²SCAN. r²SCAN adds the shifts from a finer k-mesh and from spin–orbit coupling. The potentials at the atoms of an r²SCAN superlattice line up the two layers, whose middles are held while the interfaces relax, and the barriers are the mean of its two interfaces'."}, "check_against_measurements": {"summary": "The barrier for holes was compared with five measured junctions (Schafranek et al., 2011; Treske et al., 2015; Baniecki et al., 2017; Kim et al., 2019; Hoffmann et al., 2026), which are too few for a verdict. Two of the five are photoemission values that their authors think 0.3 and 0.4 eV too small, and two more junctions were left out since laboratories disagree. Its mean error was 0.58 eV in a value, more than the measured values' mean size of 0.34 eV, and 0.43 eV in a change between two junctions, which beats predicting no change (0.73 eV) only through one of the five. Two barriers calculated as 1.1 eV were measured as 0.16 and 0.30 eV, and one calculated as −0.54 eV as 0.15 eV. HSE06, which hadn't been chosen beforehand, did better on the same five, with 0.37 eV in a value and 0.16 eV in a change. The barrier for electrons did worse than predicting no change, with a mean error of 1.2 eV on six junctions, whose values were derived from valence offsets and gaps, or from tunnelling fits that their authors call underestimates (Kim et al., 2017 and 2019; Cho et al., 2021). Alloys and the gaps are unchecked.", "properties": {"barrier for holes": {"bar": "missed, with too few cases, an error in a change of 0.43 eV, against a bar of 0.35 and 0.73 for predicting no change, and an error in a value of 0.58 eV, against a bar of 0.17", "least_change_taken_as_resolved": "0.75 eV"}}, "failed": {"barrier for electrons": "an error in a change of 0.83 eV, against a bar of 0.13 and 0.27 for predicting no change"}}, "warnings": "An alloy is one small ordered cell, the interfaces are undoped, and the atoms don't vibrate. Whether a layer could be grown, or would relax its strain, separate or take another structure, is untested. Each bulk layer keeps a centre of inversion, so a ferroelectric is calculated unpolarised. The superlattice's free planes can polarise. In five junctions with a titanate, barring their moves in the plane changed the r²SCAN line-up by up to 0.05 eV. Relaxed in the DFT code's r²SCAN, eleven alloys' lattice constants lay from 0.1% below to 0.8% above the interpolated ones, so an alloy's strains can be out by that much. Two B cations in equal amounts are in rock-salt order, whose gap may be far from a random alloy's. The layers share an AO plane at one interface and a BO₂ plane at the other, and the barriers are the mean of the two. Those planes leave no charge even where the cations' valences differ, so any electron gas is left out.", "definitions": "The barrier for electrons is the second layer's conduction edge less the first's, and that for holes is the first's valence edge less the second's. Of the four methods, the last is the result, and the only one that the check against measurements speaks of. The substrate only sets the lattice in the plane. Strain is positive under tension, against a lattice that in an alloy is interpolated linearly between calculated ones.", "barriers_from_the_first_layer_into_the_second_eV": {"r²SCAN": {"electrons": -2.25, "holes": -0.207}, "HSE06": {"electrons": -2.364, "holes": -0.134}, "dielectric-dependent hybrid": {"electrons": -2.444, "holes": -0.356}, "that hybrid with spin–orbit coupling": {"electrons": -2.577, "holes": -0.384}}, "calculated_alignment": "straddling (type I)", "layers": [{"material": "LaAl₀.₅Sc₀.₅O₃", "is_an_ordered_model_of_an_alloy": true, "strains_along_the_cell_vectors_in_the_plane_percent": [-0.43, -0.43], "principal_strains_in_the_plane_percent": [-0.43, -0.43], "strain_along_the_growth_percent": 0.42, "mean_bonds_A": {"Al–O": 1.915, "Sc–O": 2.076}, "mean_B_O_B_angles_degrees": {"in the plane": 158.4, "across the plane": 156.7}, "electronic_permittivity_r2scan": 4.55, "share_of_exact_exchange": 0.22, "orbitals_of_the_edges_r2scan": {"valence": {"O 2p": 0.952, "La 5p": 0.022, "La 5d": 0.021}, "conduction": {"O 2p": 0.032, "Sc 3d": 0.364, "La 5d": 0.092, "La 4f": 0.507}}, "gap_eV": {"r²SCAN": 4.874, "HSE06": 5.983, "dielectric-dependent hybrid": 6.459, "that hybrid with spin–orbit coupling": 6.456}, "structure_before_relaxing_A": {"symbols": ["O", "O", "O", "O", "O", "O", "O", "O", "O", "O", "O", "O", "Al", "Sc", "Sc", "Al", "La", "La", "La", "La"], "cell": [[5.524, 0.0, 0.0], [0.0, 5.524, 0.0], [0.0, 0.0, 7.866435]], "positions": [[1.2429, 1.5191, -0.196662], [4.0049, 1.2429, 0.196662], [1.5191, 4.2811, -0.196662], [4.2811, 4.0049, 0.196662], [0.276198, 0.0, 1.966609], [2.485802, 2.762, 1.966609], [1.2429, 1.5191, 4.12988], [4.0049, 1.2429, 3.736555], [1.5191, 4.2811, 4.12988], [4.2811, 4.0049, 3.736555], [-0.276198, 0.0, 5.899826], [3.038198, 2.762, 5.899826], [0.0, 0.0, 0.0], [2.762, 2.762, 0.0], [0.0, 0.0, 3.933218], [2.762, 2.762, 3.933218], [2.762, 0.0, 1.966609], [0.0, 2.762, 1.966609], [2.762, 0.0, 5.899826], [0.0, 2.762, 5.899826]]}, "structure_after_relaxing_A": {"symbols": ["O", "O", "O", "O", "O", "O", "O", "O", "O", "O", "O", "O", "Al", "Sc", "Sc", "Al", "La", "La", "La", "La"], "cell": [[5.524, 0.0, 0.0], [0.0, 5.524, 0.0], [0.042972, 0.0, 7.878562]], "positions": [[1.208747, 1.481484, 7.572752], [4.059708, 1.175678, 0.304617], [1.507263, 4.348322, 7.573945], [4.358225, 4.042516, 0.30581], [0.410314, 0.06125, 1.888813], [2.373172, 2.82325, 2.050468], [1.319194, 1.586322, 4.243898], [3.949261, 1.280516, 3.633471], [1.617711, 4.243484, 4.245091], [4.247777, 3.937678, 3.634664], [5.156658, -0.06125, 5.989749], [3.193799, 2.70075, 5.828094], [0.0, 0.0, 0.0], [2.762, 2.762, 0.0], [0.021486, 0.0, 3.939281], [2.783486, 2.762, 3.939281], [2.808732, -0.123189, 1.976517], [-0.025247, 2.638811, 1.962764], [2.758239, 0.123189, 5.902045], [0.068218, 2.885189, 5.915798]]}}, {"material": "K₀.₅Ag₀.₅TaO₃", "is_an_ordered_model_of_an_alloy": true, "strains_along_the_cell_vectors_in_the_plane_percent": [-1.32, -1.32], "principal_strains_in_the_plane_percent": [-1.32, -1.32], "strain_along_the_growth_percent": 0.89, "mean_bonds_A": {"Ta–O": 1.978}, "mean_B_O_B_angles_degrees": {"in the plane": 167.6, "across the plane": 170.4}, "electronic_permittivity_r2scan": 5.35, "share_of_exact_exchange": 0.187, "orbitals_of_the_edges_r2scan": {"valence": {"O 2p": 0.479, "Ag 4d": 0.52}, "conduction": {"O 2p": 0.009, "Ta 5d": 0.967, "Ag 4d": 0.023}}, "gap_eV": {"r²SCAN": 2.417, "HSE06": 3.485, "dielectric-dependent hybrid": 3.659, "that hybrid with spin–orbit coupling": 3.496}, "structure_before_relaxing_A": {"symbols": ["O", "O", "O", "O", "O", "O", "O", "O", "O", "O", "O", "O", "Ta", "Ta", "Ta", "Ta", "K", "Ag", "K", "Ag"], "cell": [[5.524, 0.0, 0.0], [0.0, 5.524, 0.0], [0.0, 0.0, 7.980465]], "positions": [[1.2429, 1.5191, -0.199506], [4.0049, 1.2429, 0.199506], [1.5191, 4.2811, -0.199506], [4.2811, 4.0049, 0.199506], [0.276208, 0.0, 1.995116], [2.485792, 2.762, 1.995116], [1.2429, 1.5191, 4.189738], [4.0049, 1.2429, 3.790727], [1.5191, 4.2811, 4.189738], [4.2811, 4.0049, 3.790727], [-0.276208, 0.0, 5.985349], [3.038208, 2.762, 5.985349], [0.0, 0.0, 0.0], [2.762, 2.762, 0.0], [0.0, 0.0, 3.990232], [2.762, 2.762, 3.990232], [2.762, 0.0, 1.995116], [0.0, 2.762, 1.995116], [2.762, 0.0, 5.985349], [0.0, 2.762, 5.985349]]}, "structure_after_relaxing_A": {"symbols": ["O", "O", "O", "O", "O", "O", "O", "O", "O", "O", "O", "O", "Ta", "Ta", "Ta", "Ta", "K", "Ag", "K", "Ag"], "cell": [[5.524, 0.0, 0.0], [0.0, 5.524, 0.0], [0.0, 0.0, 7.987172]], "positions": [[1.25953, 1.502472, 7.810759], [4.018122, 1.256121, 0.000107], [1.505878, 4.267879, 7.987065], [4.26447, 4.021528, 0.176414], [0.088741, 0.142979, 1.996793], [2.618862, 2.673316, 1.996793], [1.25953, 1.502472, 4.17], [4.018122, 1.256121, 3.993479], [1.505878, 4.267879, 3.993693], [4.26447, 4.021528, 3.817173], [5.435259, -0.142979, 5.990379], [2.905138, 2.850684, 5.990379], [0.0, 0.0, -0.0], [2.762, 2.762, -0.0], [0.0, 0.0, 3.993586], [2.762, 2.762, 3.993586], [2.783319, -0.021387, 1.996793], [0.015, 2.747021, 1.996793], [2.740681, 0.021387, 5.990379], [-0.015, 2.776979, 5.990379]]}}], "superlattice": {"thicknesses_A": {"K₀.₅Ag₀.₅TaO₃": 22.0, "LaAl₀.₅Sc₀.₅O₃": 25.6}, "atoms_held": [1, 3, 6, 8, 11, 14, 17, 20, 23, 26, 29, 31, 34, 36, 39, 42, 45, 48, 51, 53, 56, 59, 63, 66, 70, 73, 76, 79, 82, 85, 89, 92, 95, 98, 102, 105, 108, 111, 115, 118], "structure_before_relaxing_A": {"symbols": ["O", "O", "O", "O", "O", "O", "O", "O", "O", "O", "O", "O", "O", "O", "O", "O", "O", "O", "O", "O", "O", "O", "O", "O", "O", "O", "O", "O", "O", "O", "O", "O", "O", "Ta", "Ta", "Ta", "Ta", "Ta", "Ta", "Ta", "Ta", "Ta", "Ta", "Ta", "K", "K", "K", "Ag", "Ag", "Ag", "K", "K", "Ag", "Ag", "Ag", "O", "O", "O", "O", "O", "O", "O", "O", "O", "O", "O", "O", "O", "O", "O", "O", "O", "O", "O", "O", "O", "O", "O", "O", "O", "O", "O", "O", "O", "O", "O", "O", "O", "O", "O", "O", "O", "O", "O", "Al", "Al", "Al", "Sc", "Sc", "Sc", "Sc", "Sc", "Sc", "Sc", "Al", "Al", "Al", "La", "La", "La", "La", "La", "La", "La", "La", "La", "La", "La", "La", "La"], "cell": [[5.524, 0.0, 0.0], [0.0, 5.524, 0.0], [0.139659, 0.0, 47.570049]], "positions": [[1.399189, 1.502472, 47.393636], [1.25953, 1.502472, 7.810759], [1.25953, 1.502472, 15.797931], [4.018122, 1.256121, 7.987279], [4.018122, 1.256121, 15.974451], [1.645537, 4.267879, 47.569942], [1.505878, 4.267879, 7.987065], [1.505878, 4.267879, 15.974237], [4.26447, 4.021528, 8.163586], [4.26447, 4.021528, 16.150758], [0.088741, 0.142979, 1.996793], [0.088741, 0.142979, 9.983965], [0.088741, 0.142979, 17.971137], [2.618862, 2.673316, 1.996793], [2.618862, 2.673316, 9.983965], [2.618862, 2.673316, 17.971137], [1.25953, 1.502472, 4.17], [1.25953, 1.502472, 12.157172], [1.25953, 1.502472, 20.144344], [4.018122, 1.256121, 3.993479], [4.018122, 1.256121, 11.980651], [4.018122, 1.256121, 19.967823], [1.505878, 4.267879, 3.993693], [1.505878, 4.267879, 11.980865], [1.505878, 4.267879, 19.968037], [4.26447, 4.021528, 3.817173], [4.26447, 4.021528, 11.804345], [4.26447, 4.021528, 19.791517], [5.435259, 5.381021, 5.990379], [5.435259, 5.381021, 13.977551], [2.905138, 2.850684, 5.990379], [2.905138, 2.850684, 13.977551], [2.905138, 2.850684, 21.964723], [0.0, 0.0, -0.0], [5.524, 0.0, 7.987172], [5.524, 0.0, 15.974344], [2.762, 2.762, 7.987172], [2.762, 2.762, 15.974344], [5.524, 0.0, 3.993586], [5.524, 0.0, 11.980758], [5.524, 0.0, 19.96793], [2.762, 2.762, 3.993586], [2.762, 2.762, 11.980758], [2.762, 2.762, 19.96793], [2.783319, 5.502613, 1.996793], [2.783319, 5.502613, 9.983965], [2.783319, 5.502613, 17.971137], [0.015, 2.747021, 1.996793], [5.539, 2.747021, 9.983965], [5.539, 2.747021, 17.971137], [2.740681, 0.021387, 5.990379], [2.740681, 0.021387, 13.977551], [5.509, 2.776979, 5.990379], [5.509, 2.776979, 13.977551], [5.509, 2.776979, 21.964723], [1.176518, 1.481484, 23.628554], [1.21949, 1.481484, 31.507115], [1.262462, 1.481484, 39.385678], [4.070451, 1.175678, 24.23898], [4.113423, 1.175678, 32.117542], [4.156395, 1.175678, 39.996104], [4.059708, 1.175678, 0.304617], [1.475034, 4.348322, 23.629746], [1.518006, 4.348322, 31.508308], [1.560978, 4.348322, 39.38687], [4.368968, 4.042516, 24.240174], [4.41194, 4.042516, 32.118736], [4.454912, 4.042516, 39.997298], [4.358225, 4.042516, 0.30581], [0.421057, 0.06125, 25.823176], [0.464029, 0.06125, 33.701738], [0.507001, 0.06125, 41.5803], [2.383915, 2.82325, 25.984832], [2.426887, 2.82325, 33.863394], [2.469859, 2.82325, 41.741956], [1.329937, 1.586322, 28.178261], [1.372909, 1.586322, 36.056824], [1.415881, 1.586322, 43.935385], [3.960004, 1.280516, 27.567834], [4.002976, 1.280516, 35.446396], [4.045948, 1.280516, 43.324958], [1.628454, 4.243484, 28.179454], [1.671426, 4.243484, 36.058016], [1.714398, 4.243484, 43.936578], [4.25852, 3.937678, 27.569027], [4.301492, 3.937678, 35.44759], [4.344464, 3.937678, 43.326151], [5.124429, 5.46275, 22.04555], [5.167401, 5.46275, 29.924112], [5.210373, 5.46275, 37.802674], [5.253345, 5.46275, 45.681236], [3.204542, 2.70075, 29.762458], [3.247514, 2.70075, 37.64102], [3.290486, 2.70075, 45.519582], [5.534743, 0.0, 23.934364], [5.577715, 0.0, 31.812926], [5.620687, 0.0, 39.691487], [2.772743, 2.762, 23.934364], [2.815715, 2.762, 31.812926], [2.858687, 2.762, 39.691487], [2.762, 2.762, 0.0], [5.556229, 0.0, 27.873644], [5.599201, 0.0, 35.752206], [5.642173, 0.0, 43.630768], [2.794229, 2.762, 27.873644], [2.837201, 2.762, 35.752206], [2.880173, 2.762, 43.630768], [2.819475, 5.400811, 25.91088], [2.862447, 5.400811, 33.789442], [2.905419, 5.400811, 41.668004], [5.509496, 2.638811, 25.897128], [5.552468, 2.638811, 33.77569], [5.59544, 2.638811, 41.654252], [2.72601, 0.123189, 21.957846], [2.768982, 0.123189, 29.836408], [2.811954, 0.123189, 37.71497], [2.854926, 0.123189, 45.593532], [5.602961, 2.885189, 29.850162], [0.121933, 2.885189, 37.728724], [0.164905, 2.885189, 45.607285]]}, "structure_after_relaxing_A": {"symbols": ["O", "O", "O", "O", "O", "O", "O", "O", "O", "O", "O", "O", "O", "O", "O", "O", "O", "O", "O", "O", "O", "O", "O", "O", "O", "O", "O", "O", "O", "O", "O", "O", "O", "Ta", "Ta", "Ta", "Ta", "Ta", "Ta", "Ta", "Ta", "Ta", "Ta", "Ta", "K", "K", "K", "Ag", "Ag", "Ag", "K", "K", "Ag", "Ag", "Ag", "O", "O", "O", "O", "O", "O", "O", "O", "O", "O", "O", "O", "O", "O", "O", "O", "O", "O", "O", "O", "O", "O", "O", "O", "O", "O", "O", "O", "O", "O", "O", "O", "O", "O", "O", "O", "O", "O", "O", "Al", "Al", "Al", "Sc", "Sc", "Sc", "Sc", "Sc", "Sc", "Sc", "Al", "Al", "Al", "La", "La", "La", "La", "La", "La", "La", "La", "La", "La", "La", "La", "La"], "cell": [[5.524, 0.0, 0.0], [0.0, 5.524, 0.0], [0.139659, 0.0, 47.570049]], "positions": [[1.338323, 1.462546, 47.113685], [1.25953, 1.502472, 7.810759], [1.260703, 1.498706, 15.767843], [4.018122, 1.256121, 7.987279], [4.019723, 1.261971, 15.985599], [1.671816, 4.348459, 47.194036], [1.505878, 4.267879, 7.987065], [1.498122, 4.261993, 15.971178], [4.26447, 4.021528, 8.163586], [4.251362, 4.030004, 16.162803], [0.16681, 0.184676, 2.010188], [0.088741, 0.142979, 9.983965], [0.12325, 0.177581, 17.977091], [2.469832, 2.67061, 2.081321], [2.618862, 2.673316, 9.983965], [2.556404, 2.655186, 17.964024], [1.22746, 1.518266, 4.267149], [1.25953, 1.502472, 12.157172], [1.295695, 1.458434, 20.26203], [4.006612, 1.250274, 3.973478], [4.018122, 1.256121, 11.980651], [3.934788, 1.111005, 19.997537], [1.507853, 4.301297, 4.045522], [1.505878, 4.267879, 11.980865], [1.637456, 4.336606, 20.086682], [4.26323, 4.030371, 3.797522], [4.26447, 4.021528, 11.804345], [4.385788, 3.900255, 19.642418], [5.401903, 5.365665, 6.00669], [5.435259, 5.381021, 13.977551], [2.923363, 2.856685, 6.014099], [2.905138, 2.850684, 13.977551], [3.085798, 2.907815, 21.856512], [-0.017361, 0.000589, 0.10311], [5.524, 0.0, 7.987172], [5.52988, -0.004508, 15.982332], [2.762, 2.762, 7.987172], [2.763372, 2.755172, 15.955813], [5.531491, -0.003499, 4.061868], [5.524, 0.0, 11.980758], [5.515495, -0.03384, 20.000115], [2.75234, 2.753963, 3.9808], [2.762, 2.762, 11.980758], [2.793056, 2.752264, 19.944769], [2.797519, 5.462928, 2.007458], [2.783319, 5.502613, 9.983965], [2.787478, 5.482042, 17.946601], [0.017402, 2.742356, 2.008237], [5.539, 2.747021, 9.983965], [5.569321, 2.703434, 17.940698], [2.74185, 0.025021, 6.008536], [2.740681, 0.021387, 13.977551], [5.483946, 2.770698, 6.008401], [5.509, 2.776979, 13.977551], [5.523565, 2.785827, 22.204271], [1.244921, 1.397829, 23.621134], [1.21949, 1.481484, 31.507115], [1.27141, 1.477026, 39.363858], [4.070103, 1.143671, 24.109369], [4.113423, 1.175678, 32.117542], [4.165404, 1.18572, 39.970325], [3.949247, 1.089273, -0.06015], [1.515505, 4.366111, 23.834503], [1.518006, 4.348322, 31.508308], [1.555911, 4.342705, 39.385857], [4.31488, 4.105419, 24.291615], [4.41194, 4.042516, 32.118736], [4.445974, 4.053773, 39.982635], [4.473219, 3.874711, 0.19379], [0.377025, 0.136126, 25.843975], [0.464029, 0.06125, 33.701738], [0.504848, 0.075625, 41.531361], [2.416983, 2.741748, 25.985815], [2.426887, 2.82325, 33.863394], [2.475686, 2.784156, 41.705348], [1.332083, 1.591727, 28.202801], [1.372909, 1.586322, 36.056824], [1.429181, 1.558671, 43.886106], [3.957505, 1.269016, 27.617346], [4.002976, 1.280516, 35.446396], [4.065669, 1.29826, 43.32022], [1.652023, 4.254495, 28.134492], [1.671426, 4.243484, 36.058016], [1.686192, 4.220366, 43.822917], [4.284249, 3.918689, 27.552821], [4.301492, 3.937678, 35.44759], [4.321912, 3.957351, 43.25541], [5.277903, 5.310386, 21.92353], [5.171621, 5.450645, 29.928626], [5.210373, 5.46275, 37.802674], [5.29088, 5.365894, 45.585236], [3.203172, 2.72562, 29.767856], [3.247514, 2.70075, 37.64102], [3.263998, 2.770455, 45.469207], [5.55972, -0.026882, 23.967109], [5.577715, 0.0, 31.812926], [5.619747, 0.005075, 39.665665], [2.767046, 2.75034, 23.941373], [2.815715, 2.762, 31.812926], [2.861263, 2.762263, 39.671925], [2.75917, 2.760155, 0.051251], [5.5555, 0.00917, 27.87938], [5.599201, 0.0, 35.752206], [5.65086, -0.010475, 43.546583], [2.807445, 2.753118, 27.875983], [2.837201, 2.762, 35.752206], [2.871656, 2.768866, 43.58735], [2.815359, 5.405261, 25.934274], [2.862447, 5.400811, 33.789442], [2.904437, 5.412512, 41.624157], [5.525049, 2.653001, 25.853323], [5.552468, 2.638811, 33.77569], [5.605613, 2.649562, 41.615562], [2.736111, 0.037426, 22.163511], [2.770264, 0.122996, 29.835589], [2.811954, 0.123189, 37.71497], [2.864547, 0.125462, 45.481683], [5.602331, 2.886671, 29.840974], [0.121933, 2.885189, 37.728724], [0.120795, 2.869167, 45.521477]]}}, "run_times": ["r²SCAN relaxation of a strained layer in the DFT code, 4 runs (20 atoms): 43 to 124 s each on 16 vCPUs (AMD EPYC, Intel Xeon).", "r²SCAN bands and permittivity of a strained layer in the DFT code, 2 runs (20 atoms): 114 to 137 s each on 16 vCPUs (AMD EPYC, Intel Xeon).", "r²SCAN, HSE06, dielectric-dependent hybrid and spin–orbit levels of a strained layer in the DFT code, 2 runs (20 atoms): 95 to 169 s each on 16 vCPUs (AMD EPYC, Intel Xeon).", "r²SCAN relaxation of the superlattice (120 atoms): 248 s on 16 vCPUs (Intel Xeon)."]}